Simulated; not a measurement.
{"formula": "PbZrO3", "space_group": "Amm2", "property": "core-level binding energy in X-ray photoemission", "of": {"line": "Zr 3d5/2"}, "method": {"name": "HSE06 without the valence electrons' spin–orbit coupling, with a core electron taken out of one atom in a supercell of 40 atoms, and the valence electrons relaxed (ΔSCF)", "program": "dft", "known_error": "In our tests without moments, this calculation in HSE06 put 15 measured lines of elements past Ti too low by 0.4 to 2.8 eV, so only differences between one element's crystals should be set against measurements."}, "notes": ["The hole leaves the supercell charged. The DFT code adds 0.45 eV for its periodic images, with the electrons' permittivity of 5.3 to 5.7 that it gives in r²SCAN.", "Counted from the valence band's top, an energy tells as much of that top as of the atom's charge, and a spectrum that is counted from the Fermi level would lie higher.", "The energies are the calculation's own, with no measured line to set their scale. In the supercell, the DFT code's search for a lower state of the electrons was off. Satellites, vibrations and surfaces are left out.", "The remaining notes are on the crystal's structure and ground state.", "A real form can lie above another if it is made at high pressure or temperature. DFT can also misrank two forms, as r²SCAN puts rutile above anatase, and hcp Co above bcc.", "The gap in r²SCAN is typically 20 to 30% too narrow, by our tests.", "With spin–orbit coupling a gap in r²SCAN is usually too narrow, so it needn't be nearer the real one than the gap without."], "caution": "The crystal's structure or ground state is in some doubt; see the notes after the results.", "values": {"binding_energy_from_the_valence_band_top_eV": 178.16, "counted_from": "the valence band's top"}, "structure": {"cell": {"a": 4.134, "b": 5.894, "c": 6.024}, "sites": [["Pb", "2a", 0, 0, 0], ["Zr", "2b", 0.5, 0, 0.4408], ["O", "2a", 0, 0, 0.389], ["O", "4e", 0.5, 0.2342, 0.1516]], "relaxed_in": "r²SCAN", "starting_structure": "a calculated one from the Materials Project"}, "ground_state": {"method": "r²SCAN", "program": "dft", "energy_above_hull_meV_per_atom": 41, "magnetic_order": "none"}, "notes_on_the_results": {"notes": ["The same calculation in plain r²SCAN gives 179.78 eV. Part of that difference is the core's own, and alike in all of the element's crystals.", "The remaining notes are on the crystal's structure and ground state.", "Another structure of this formula, a measured one (COD 2003071) in space group Pbam, lies 8 meV per atom below the crystal."]}, "run_times": {"this_property": ["HSE06 single point (5 atoms, 72 k-points): 9 s on 16 vCPUs (AMD EPYC).", "r²SCAN DFPT permittivity and Born charges with their ground state (5 atoms, 128 k-points, further k-points of its own for the field's response): 14 s on 4 vCPUs (AMD EPYC).", "pydefect, image-charge correction: 2 s on 4 vCPUs (AMD EPYC).", "HSE06 ΔSCF core-level binding energy from a ground state and a spin-polarised core-hole run (40 atoms, 9 k-points): 8.0 min on 16 vCPUs (AMD EPYC).", "r²SCAN single point (5 atoms, 72 k-points): 5 s on 4 vCPUs (AMD EPYC).", "r²SCAN ΔSCF core-level binding energy from a ground state and a spin-polarised core-hole run (40 atoms, 9 k-points): 37 s on 16 vCPUs (AMD EPYC).", "Together these used 2.4 vCPU-hours."]}}